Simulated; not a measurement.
{"material": "amorphous SiO₂/largely crystalline HfO₂ with an oxide layer of 50% Ba and 50% Sr", "family": "dipole layers between amorphous silica and largely crystalline hafnia", "design": {"dopant": "Ba", "codopant": "Sr", "share": 50}, "added_cations_1e14_per_cm2": {"Ba": 3.63, "Sr": 3.63}, "method": "Learned potentials made this structure. NEP89 quenched the two films, and PET-MAD relaxed them, and then, with every mass set to 25 u, melted the middle of the stack at 5000 K, held it at 3200 K for 4.5 ps, cooled it to 1400 K in 9 ps and then to 100 K, and relaxed it. r²SCAN at 500 eV (PAW, Γ point, dipole correction) then relaxed it for up to 12 steps, towards 0.12 eV/Å. Atoms tagged 0 stayed where the potentials put them, and those tagged 2 moved as one body. The undoped stacks' and crystalline oxides' values were calculated beforehand in the DFT code, with the same PAW files. A threshold shift is the vacuum step of a blank, which is the same stack with a layer of HfO₂, less this stack's.", "check_against_measurements": "This method missed its check: for six elements, differences between mean shifts were 0.32 V off, where 0.25 was allowed and predicting no change gives 0.44. That supports a large change's direction, and not its size. The other quantities are unchecked. No measured shift was compared for Ba. Measured with Sr alone, in other stacks: the most negative of five caps of unknown dose (Kirsch et al., Applied Physics Letters, 2008), whose shifts were 0.25 to 0.6 V in size (Sivasubramani et al., VLSI Symposium 2007).", "limits": "There is no silicon channel, gate metal or fixed charge, and the layer was put at the interface by hand. The potentials have no explicit long-range electrostatics. PET-MAD's energies favour large dipoles more than r²SCAN's do, so it probably exaggerates differences between layers. The slab's free faces can set its gap. The melt's height is fixed by an assumed volume for each oxide, which the added thickness mostly repeats.", "note": "This is one small glass. Its step scatters from glass to glass by 0.6 to 1.2 V, depending on the layer, so only the mean of many is a prediction. A state's shares are as the DFT code divides it among the atoms, and another division would give other shares.", "zero_of_the_shifts": "The blank only adds HfO₂ to HfO₂, which should shift nothing, yet its vacuum step lies 0.26 ± 0.05 V from that of the stack with no layer, for an unknown cause. So the zero of these shifts is unsure by about that much, and those from the blank were mostly more negative than the measured ones.", "threshold_shift_of_all_cells_V": {"mean": -1.174, "standard_error": 0.09, "cells": 127, "mean_from_the_stack_with_no_layer": -0.912}, "r2SCAN": {"vacuum_step_hafnia_less_silica_eV": 2.763, "slab_gap_eV": 1.039, "highest_filled_state_shares": {"O": 0.94, "Si": 0.0, "Hf": 0.04, "Sr": 0.02, "Ba": 0.0}, "lowest_empty_state_shares": {"O": 0.67, "Si": 0.28, "Hf": 0.0, "Sr": 0.0, "Ba": 0.05}, "threshold_shift_V": -4.356, "largest_force_left_eV_per_angstrom": 0.53, "dopants": {"Ba": {"effective_coordination_number": 4.44, "oxygen_bond_angstrom": 2.633, "share_of_its_oxygens_on_Si": 0.39, "share_of_its_oxygens_on_Hf": 0.67}, "Sr": {"effective_coordination_number": 4.96, "oxygen_bond_angstrom": 2.467, "share_of_its_oxygens_on_Si": 0.3, "share_of_its_oxygens_on_Hf": 0.8}}, "Si_O_Si_bridges": 44, "oxygens_on_one_Si": 8, "O_O_bonds": 0}, "structure_from_the_learned_potentials": {"cell_angstrom": [10.5, 10.5, 30.0], "elements": "O O O Si O O Si O O Si Si Si O O Si Si O Si O Si O Si Si Si O O Si O Si O O O Si Si O O Si O O Si O O Si O O O O O O O O O O Si O Si Si O O Si O O O O O O O O Si O O O O O O O Hf Hf Hf Hf Hf Hf O Hf O Hf O O O O Hf O Hf O O O Hf O O Hf O O O O O O Hf Hf O O O O Hf Hf O O O O O O O O O O Hf O O O O O Hf Hf Hf Hf O Hf O Hf O O O O O Hf Sr O Ba O O O O Ba Sr O Sr O Sr Ba O Ba", "tags": "1001000010000011101111011111001000101000010000101111001100011000011101012112222121111112122211222211221111112121212121112122212122112222121212211111111111111111", "positions_angstrom": [[1.336, 10.052, 12.849], [1.394, 6.51, 7.722], [8.62, 4.161, 5.464], [10.432, 6.499, 11.461], [8.257, 10.079, 9.004], [5.277, 7.773, 5.936], [3.845, 8.242, 6.504], [9.301, 0.424, 6.903], [4.997, 8.297, 10.434], [4.896, 7.31, 9.215], [1.675, 0.043, 9.09], [8.517, 4.153, 8.592], [9.757, 8.275, 7.636], [2.667, 0.768, 8.053], [8.205, 10.242, 10.67], [7.104, 2.393, 11.335], [5.775, 2.022, 12.234], [6.628, 7.547, 6.79], [4.388, 5.867, 9.843], [2.626, 0.152, 12.112], [4.025, 2.158, 10.178], [9.085, 3.911, 17.209], [4.367, 3.67, 6.507], [5.422, 9.023, 11.824], [9.494, 9.575, 11.392], [9.23, 4.649, 15.783], [7.765, 5.215, 11.429], [6.256, 5.716, 11.652], [2.022, 5.938, 6.339], [6.277, 7.185, 8.357], [0.472, 7.691, 12.401], [3.202, 4.806, 6.373], [3.911, 0.792, 7.042], [8.727, 9.536, 7.554], [6.498, 2.703, 9.842], [3.847, 7.892, 8.108], [10.395, 9.202, 12.776], [3.892, 2.138, 6.084], [4.679, 3.568, 8.097], [0.535, 7.675, 8.442], [0.061, 2.708, 6.633], [7.754, 3.699, 12.1], [7.195, 4.681, 6.135], [7.486, 8.92, 6.722], [1.434, 8.998, 8.686], [0.747, 5.16, 5.622], [8.369, 4.943, 18.309], [3.81, 9.864, 6.262], [0.107, 6.962, 9.857], [8.267, 1.317, 11.163], [6.735, 9.87, 11.249], [9.565, 9.254, 14.107], [7.202, 4.192, 7.673], [10.064, 4.243, 6.284], [8.055, 2.658, 16.94], [4.625, 5.639, 11.512], [5.148, 2.332, 9.025], [7.341, 6.294, 6.074], [0.371, 0.977, 8.889], [4.259, 2.461, 11.786], [2.207, 0.172, 10.556], [2.702, 7.331, 5.75], [9.688, 4.899, 7.735], [8.979, 2.593, 8.709], [5.714, 4.137, 5.657], [0.678, 5.096, 11.644], [3.678, 6.556, 12.307], [8.237, 4.961, 9.913], [9.943, 1.676, 7.757], [5.832, 8.298, 13.144], [5.21, 1.019, 8.038], [4.06, 9.904, 12.227], [10.048, 0.908, 24.536], [10.4, 3.271, 17.959], [10.082, 9.744, 20.86], [1.299, 3.302, 22.52], [3.052, 4.719, 23.001], [1.299, 2.056, 24.107], [8.305, 7.301, 24.111], [3.13, 5.068, 17.066], [6.551, 4.72, 23.0], [8.45, 0.912, 18.067], [4.809, 2.306, 19.444], [8.317, 5.527, 20.193], [2.904, 2.916, 17.058], [1.526, 9.696, 20.127], [10.143, 4.536, 20.788], [8.31, 8.55, 22.528], [1.716, 9.253, 18.262], [1.301, 5.829, 22.72], [10.052, 9.965, 23.014], [1.302, 8.551, 22.527], [0.12, 2.66, 19.84], [1.358, 1.231, 19.628], [10.055, 8.597, 24.49], [3.05, 8.599, 24.484], [8.3, 2.054, 24.106], [3.049, 3.351, 24.476], [8.94, 1.733, 19.765], [4.712, 4.012, 20.321], [10.05, 3.35, 24.481], [4.8, 0.581, 22.717], [9.762, 7.018, 20.145], [4.596, 5.311, 18.901], [6.406, 0.845, 18.081], [6.641, 9.933, 20.778], [8.366, 8.765, 20.287], [3.603, 9.117, 17.16], [4.802, 5.833, 22.712], [5.141, 8.839, 15.902], [6.548, 3.35, 24.471], [4.916, 8.896, 18.76], [3.048, 9.967, 23.01], [4.862, 2.251, 17.148], [3.055, 6.156, 24.529], [6.558, 4.654, 20.887], [8.302, 0.577, 22.721], [1.597, 5.438, 18.415], [8.425, 9.355, 18.389], [2.909, 4.814, 20.917], [3.05, 0.911, 24.532], [3.781, 0.583, 17.743], [1.298, 0.579, 22.723], [4.798, 3.307, 22.517], [6.55, 9.968, 23.009], [7.158, 7.138, 19.955], [6.552, 6.157, 24.528], [2.183, 7.673, 20.277], [8.306, 3.301, 22.519], [8.303, 5.83, 22.717], [1.591, 1.175, 16.619], [5.095, 0.185, 19.591], [4.799, 2.056, 24.101], [4.803, 7.303, 24.107], [10.051, 6.155, 24.533], [10.052, 4.716, 23.005], [5.611, 1.749, 15.419], [1.302, 7.302, 24.112], [1.136, 2.04, 15.039], [6.553, 8.599, 24.481], [3.378, 10.134, 20.811], [4.801, 8.555, 22.525], [6.548, 0.91, 24.53], [1.223, 6.032, 20.2], [3.506, 7.594, 14.392], [2.237, 9.871, 15.79], [10.497, 8.471, 16.623], [3.567, 7.079, 16.983], [10.169, 0.543, 17.055], [4.145, 4.073, 11.812], [2.352, 5.458, 15.312], [6.198, 6.834, 17.416], [4.553, 7.337, 20.493], [8.851, 6.266, 11.96], [0.732, 4.166, 14.325], [3.024, 1.721, 12.502], [6.86, 3.657, 14.992], [6.826, 10.092, 14.748], [5.144, 4.305, 16.531], [2.021, 4.394, 9.781]]}, "structure_after_r2SCAN": {"cell_angstrom": [10.5, 10.5, 30.0], "elements": "O O O Si O O Si O O Si Si Si O O Si Si O Si O Si O Si Si Si O O Si O Si O O O Si Si O O Si O O Si O O Si O O O O O O O O O O Si O Si Si O O Si O O O O O O O O Si O O O O O O O Hf Hf Hf Hf Hf Hf O Hf O Hf O O O O Hf O Hf O O O Hf O O Hf O O O O O O Hf Hf O O O O Hf Hf O O O O O O O O O O Hf O O O O O Hf Hf Hf Hf O Hf O Hf O O O O O Hf Sr O Ba O O O O Ba Sr O Sr O Sr Ba O Ba", "tags": "1001000010000011101111011111001000101000010000101111001100011000011101012112222121111112122211222211221111112121212121112122212122112222121212211111111111111111", "positions_angstrom": [[1.433, 10.083, 12.847], [1.394, 6.51, 7.722], [8.62, 4.161, 5.464], [10.427, 6.574, 11.496], [8.257, 10.079, 9.004], [5.277, 7.773, 5.936], [3.845, 8.242, 6.504], [9.301, 0.424, 6.903], [5.078, 8.36, 10.365], [4.896, 7.31, 9.215], [1.675, 0.043, 9.09], [8.517, 4.153, 8.592], [9.757, 8.275, 7.636], [2.667, 0.768, 8.053], [8.25, 10.334, 10.655], [7.121, 2.45, 11.316], [5.799, 2.063, 12.19], [6.628, 7.547, 6.79], [4.317, 5.937, 9.902], [2.732, 0.138, 12.097], [4.039, 2.219, 10.184], [10.084, 5.086, 16.942], [4.367, 3.67, 6.507], [5.552, 9.066, 11.751], [9.546, 9.67, 11.352], [10.01, 5.838, 15.514], [7.754, 5.281, 11.366], [6.24, 5.74, 11.568], [2.022, 5.938, 6.339], [6.277, 7.185, 8.357], [0.411, 7.786, 12.421], [3.202, 4.806, 6.373], [3.911, 0.792, 7.042], [8.727, 9.536, 7.554], [6.525, 2.706, 9.8], [3.847, 7.892, 8.108], [10.448, 9.326, 12.762], [3.892, 2.138, 6.084], [4.679, 3.568, 8.097], [0.535, 7.675, 8.442], [0.061, 2.708, 6.633], [7.791, 3.771, 12.009], [7.195, 4.681, 6.135], [7.486, 8.92, 6.722], [1.434, 8.998, 8.686], [0.747, 5.16, 5.622], [9.607, 6.07, 18.177], [3.81, 9.864, 6.262], [0.104, 6.998, 9.863], [8.33, 1.408, 11.154], [6.745, 10.046, 11.151], [9.688, 9.619, 14.094], [7.202, 4.192, 7.673], [10.064, 4.243, 6.284], [9.069, 3.801, 16.803], [4.601, 5.717, 11.597], [5.148, 2.332, 9.025], [7.341, 6.294, 6.074], [0.371, 0.977, 8.889], [4.278, 2.527, 11.816], [2.258, 0.133, 10.539], [2.702, 7.331, 5.75], [9.688, 4.899, 7.735], [8.979, 2.593, 8.709], [5.714, 4.137, 5.657], [0.729, 5.214, 11.695], [3.743, 6.647, 12.469], [8.255, 5.04, 9.855], [9.943, 1.676, 7.757], [6.13, 8.278, 12.949], [5.21, 1.019, 8.038], [4.156, 9.869, 12.208], [11.384, 2.019, 24.398], [11.592, 4.506, 17.246], [11.395, 10.88, 20.72], [2.635, 4.412, 22.382], [4.388, 5.829, 22.863], [2.635, 3.166, 23.97], [9.641, 8.411, 23.973], [4.293, 5.886, 17.162], [7.887, 5.83, 22.863], [9.705, 2.078, 17.876], [6.066, 3.259, 19.301], [9.61, 6.604, 20.098], [4.096, 3.809, 17.148], [2.778, 10.893, 19.954], [11.433, 5.632, 20.633], [9.646, 9.66, 22.39], [2.813, 10.521, 18.048], [2.637, 6.94, 22.583], [11.388, 11.075, 22.876], [2.639, 9.661, 22.39], [1.62, 4.113, 19.178], [2.573, 2.403, 19.158], [11.391, 9.707, 24.352], [4.386, 9.709, 24.346], [9.636, 3.164, 23.968], [4.385, 4.462, 24.338], [10.378, 3.18, 19.33], [6.039, 4.975, 20.223], [11.386, 4.46, 24.343], [6.136, 1.691, 22.579], [11.063, 8.111, 20.063], [5.905, 6.236, 18.765], [7.63, 1.829, 17.881], [7.943, 11.014, 20.626], [9.697, 9.83, 20.177], [4.684, 9.926, 17.084], [6.138, 6.944, 22.575], [6.12, 9.489, 15.735], [7.884, 4.46, 24.334], [6.137, 9.883, 18.601], [4.385, 11.077, 22.872], [6.096, 3.181, 17.018], [4.391, 7.266, 24.391], [7.856, 5.717, 20.729], [9.639, 1.687, 22.584], [2.784, 5.952, 18.673], [9.752, 10.537, 18.331], [4.337, 6.029, 20.821], [4.386, 2.021, 24.394], [5.008, 1.48, 17.329], [2.634, 1.689, 22.585], [6.134, 4.417, 22.38], [7.886, 11.078, 22.871], [8.462, 8.221, 19.811], [7.888, 7.267, 24.39], [3.392, 8.814, 19.935], [9.642, 4.412, 22.382], [9.639, 6.94, 22.579], [2.927, 1.991, 16.645], [6.423, 1.147, 19.461], [6.135, 3.167, 23.964], [6.14, 8.413, 23.969], [11.387, 7.265, 24.395], [11.388, 5.827, 22.868], [6.779, 2.761, 15.222], [2.638, 8.412, 23.974], [2.747, 2.821, 14.965], [7.889, 9.709, 24.343], [4.645, 11.266, 20.619], [6.138, 9.666, 22.387], [7.884, 2.02, 24.392], [2.52, 7.131, 20.251], [4.271, 8.147, 14.498], [3.334, 10.49, 15.604], [11.478, 9.587, 16.489], [4.522, 7.934, 17.124], [11.313, 1.644, 16.759], [4.099, 4.136, 11.819], [3.337, 6.232, 15.509], [7.39, 7.737, 17.293], [5.808, 8.334, 20.389], [8.831, 6.318, 11.931], [1.775, 4.873, 14.589], [3.073, 1.699, 12.45], [7.887, 4.757, 14.802], [7.381, 10.969, 14.47], [6.204, 5.263, 16.371], [2.006, 4.397, 9.894]]}, "run_times": ["melt and quench of 2 cells with the learned potential PET-MAD, 64 runs (160 atoms): 2,020 to 5,320 s each on 4 vCPUs (AMD EPYC, Intel Xeon).", "r²SCAN relaxation, 127 runs (160 atoms): 115 to 1,219 s each on 16 vCPUs (AMD EPYC, Intel Xeon).", "HSE06 single point, 4 runs (160 atoms): 393 to 486 s each on 16 vCPUs (AMD EPYC)."]}